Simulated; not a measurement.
{"formula": "Y2NiCoO6", "space_group": "P2_1/c", "property": "lattice thermal conductivity", "of": {"temperature_K": 600}, "method": {"name": "the phonons' Boltzmann equation with three-phonon, four-phonon and isotope scattering but none by spins, and wave-like tunnelling between branches, on forces from r²SCAN+U", "program": "The DFT code, phono3py 4.13 and FourPhonon 1.3, with our own scripts for the force constants", "known_error": "In our test of r²SCAN near 300 K on 44 crystals that are bonded in three dimensions, it lay typically 13% above single crystals' measured values and 50% above polycrystals', and one in ten was off by a factor of 2. None of those was a metal or a magnet, or held hydrogen."}, "notes": ["The crystal is taken as perfectly ordered, and any mixing of its elements on one kind of site, as in a solid solution, would usually lower the conductivity, and greatly if their masses differ widely.", "The conductivity is a mean over directions, for the perfect lattice as it is at 0 K, whether or not that survives to this temperature.", "The force constants were fitted to the forces in 68 randomly displaced supercells, with Born charges found by perturbation theory with PBEsol+U, on the crystal as relaxed in that, with a U of 3.32 eV on Co and 6.2 eV on Ni.", "The forces are those of the ferromagnetic state that was calculated, at 0 K. Heat that the spins carry is left out, and so is their scattering of phonons. That scattering would lower the lattice's part, above all where the spins are disordered. In our test at 300 K, MnF₂, MnO and MnTe, and NiO and Fe₂O₃ with a U, came out at 0.7 to 1.4 times their measured conductivities, but Cr₂O₃ at 3.4 times.", "The strongest bonds set the cubic forces' share, which says little of a loosely held atom.", "The carriers' medians are weighted by the heat that each mode carries, and that of the free path needn't be the product of the other two. These medians follow whichever modes still carry the heat, so more scattering can raise them.", "Branches are counted from the lowest at each wavevector.", "The phonons' mesh has 315 wavevectors, and a listed mode's share of the heat is that of all its equivalent wavevectors together. The modes nearest Γ also stand for the longer waves that the mesh misses, so their shares, and those of the lowest frequencies, depend on the mesh.", "Tunnelling between branches is in the conductivity, and is left out of the shares of the heat and of the medians.", "The heat capacity and the diffusivity too are the vibrations' alone.", "Wavevectors q are in the reciprocal axes of the conventional cell.", "The remaining notes are on the crystal's structure and ground state.", "In our tests on oxides, the gap in r²SCAN with a U missed measured ones by 0.5 eV on average, and was about as often too wide as too narrow.", "r²SCAN+U can choose the wrong magnetic order, or give one to a crystal that really has none."], "caution": "Some of these results are doubtful; see the notes after them.", "values": {"conductivity_W_per_m_K": 3.8, "conductivity_by_axis_W_per_m_K": {"a": 3.6, "b": 3.5, "c": 4.0}, "principal_conductivities_W_per_m_K": [3.5, 3.6, 4.2], "isotopically_pure_conductivity_W_per_m_K": 3.8, "conductivity_in_100_nm_grains_W_per_m_K": 3.2, "conductivity_by_axis_within_one_100_nm_grain_W_per_m_K": {"a": 3.0, "b": 3.0, "c": 3.3}, "frequency_below_which_heat_is_carried_in_100_nm_grains_cm-1": {"50%": 89, "90%": 282}, "percent_of_heat_by_the_lowest_three_branches_in_100_nm_grains": 65, "lattice_thermal_diffusivity_mm2_per_s": 1.0, "isochoric_heat_capacity_MJ_per_m3_K": 3.63, "heat_carriers": {"median_free_path_nm": 14, "median_speed_km_per_s": 3.5, "median_lifetime_ps": 3.8, "percent_of_heat_capacity_that_carries_half_the_heat": 0.63}, "frequency_below_which_heat_is_carried_cm-1": {"50%": 83, "90%": 245}, "percent_of_heat_by_frequency_cm-1": {"0 to 50": 21, "50 to 100": 45, "100 to 150": 14, "150 to 200": 5, "200 to 250": 5, "250 to 300": 3, "300 to 350": 1, "350 to 400": 1, "400 to 450": 1, "over 450": 4}, "percent_of_heat_by_branch": {"1": 22, "2": 23, "3": 27, "4": 4, "5": 2, "6": 1, "7 to 60": 21}, "modes_that_carry_the_most_heat": [{"branch": 3, "at": "q = (1/9, 0, −1/5)", "equivalent_wavevectors": 2, "frequency_cm-1": 57, "speed_km_per_s": 6.7, "lifetime_ps": 14, "percent_of_heat": 4.4}, {"branch": 3, "at": "q = (1/9, 0, 0)", "equivalent_wavevectors": 2, "frequency_cm-1": 59, "speed_km_per_s": 6.6, "lifetime_ps": 12, "percent_of_heat": 3.6}, {"branch": 3, "at": "q = (0, 1/7, 1/5)", "equivalent_wavevectors": 4, "frequency_cm-1": 89, "speed_km_per_s": 6.7, "lifetime_ps": 5.8, "percent_of_heat": 3.2}, {"branch": 3, "at": "q = (0, 1/7, 0)", "equivalent_wavevectors": 2, "frequency_cm-1": 57, "speed_km_per_s": 6.3, "lifetime_ps": 8.4, "percent_of_heat": 2.6}, {"branch": 2, "at": "q = (0, 1/7, 0)", "equivalent_wavevectors": 2, "frequency_cm-1": 37, "speed_km_per_s": 4.3, "lifetime_ps": 17, "percent_of_heat": 2.4}, {"branch": 3, "at": "q = (1/9, 1/7, −1/5)", "equivalent_wavevectors": 4, "frequency_cm-1": 83, "speed_km_per_s": 6.6, "lifetime_ps": 4.3, "percent_of_heat": 2.4}, {"branch": 3, "at": "q = (0, 0, 1/5)", "equivalent_wavevectors": 2, "frequency_cm-1": 63, "speed_km_per_s": 6.7, "lifetime_ps": 6.7, "percent_of_heat": 2.2}, {"branch": 3, "at": "q = (1/9, 1/7, 0)", "equivalent_wavevectors": 4, "frequency_cm-1": 83, "speed_km_per_s": 6.3, "lifetime_ps": 4.3, "percent_of_heat": 2.1}], "heat_capacity_weighted_anharmonic_linewidth_percent_of_frequency": 3.6, "cubic_forces_at_classical_thermal_displacements_percent_of_harmonic": 21, "four_phonon_percent_of_heat_carrying_phonons_scattering": 8, "tunnelling_percent_of_conductivity": 19}, "structure": {"cell": {"a": 5.192, "b": 5.53, "c": 9.048, "beta": 124.8}, "sites": [["Y", "4e", 0.23, 0.0719, 0.7493], ["Ni", "2a", 0, 0, 0], ["Co", "2d", 0.5, 0, 0.5], ["O", "4e", 0.1529, 0.1886, 0.4501], ["O", "4e", 0.2617, 0.7064, 0.4465], ["O", "4e", 0.3597, 0.0315, 0.2582]], "relaxed_in": "r²SCAN+U (U = 2.4 eV on Ni and 2.3 eV on Co)", "starting_structure": "a calculated one from the Alexandria database"}, "ground_state": {"method": "r²SCAN+U", "program": "dft", "energy_above_hull_meV_per_atom": 0, "magnetic_order": "ferromagnetic"}, "notes_on_the_results": {"notes": ["Those differ slightly, which adds to the error of any difference between the runs, and can by itself fail a check.", "The direction of the lowest principal value lies along b.", "The conductivity would be 7% higher without four-phonon scattering, and unchanged in the relaxation-time approximation.", "Our own correction for the longest sound waves, which phono3py's mesh samples poorly, gives 14% of the conductivity.", "The grains' walls are taken to scatter every phonon. The conductivity in grains includes 0.72 W/(m K) of tunnelling, which was calculated again with the walls' scattering added to the modes' widths. The values by axis within one grain include tunnelling.", "Tunnelling isn't calculated again for the mean values without four-phonon scattering and with one isotope of each element, but is held at 0.72 W/(m K).", "By the fitted force constants, the lowest optical mode at Γ is 114 cm⁻¹, with 72% of its kinetic energy on Y and 14% on O; and the lowest mode of the waves that double the cell, at q = (0, 0, 1/2), is 78 cm⁻¹, moving the atoms mostly along a, with 52% of its kinetic energy on Y, 22% on O, 13% on Ni and 12% on Co. A mode can be low because its atoms are heavy, so these shares needn't show which atom is held most loosely.", "A separate calculation of its harmonic spectrum, by frozen waves, found no imaginary mode at its own wavevectors.", "The remaining notes are on the crystal's structure and ground state.", "Learned potentials relaxed some other structures of this formula and put them higher, and DFT didn't calculate them, so one may still be lower."]}, "run_times": {"this_property": ["Drawing of randomly displaced supercells: 2 s on 4 vCPUs (Intel Xeon).", "r²SCAN+U single point, 73 runs (spin-polarised): from 55 s (60 atoms, 12 k-points) to 14 min (100 atoms, 18 k-points) on 16 vCPUs, summing to 4.5 h.", "r²SCAN+U single point (100 atoms, 8 k-points, spin-polarised): 20 min on 16 vCPUs (Intel Xeon).", "PBEsol+U single point, 4 runs (20 atoms, spin-polarised): from 15 s (24 k-points, light settings) to 33 s (48 k-points) on 4 vCPUs (Intel Xeon), summing to 99 s.", "PBEsol+U single point (20 atoms, 200 k-points, spin-polarised): 10 s on 16 vCPUs (AMD EPYC).", "PBEsol+U search for the lowest filling of the orbitals, 2 runs (20 atoms, 12 k-points, spin-polarised, light settings): 20 to 76 s each on 4 vCPUs.", "PBEsol+U relaxation (20 atoms, 48 k-points, spin-polarised, 6 steps): 9 s on 16 vCPUs (AMD EPYC).", "PBEsol+U single point with band energies, 3 runs (20 atoms, 200 k-points, spin-polarised): from 9 s (bands at 9 k-points) to 33 s (bands at 39 k-points) on 16 vCPUs, summing to 60 s.", "PBEsol+U DFPT permittivity and Born charges with their ground state (20 atoms, 96 k-points, further k-points of its own for the field's response, spin-polarised): 4.7 min on 16 vCPUs (Intel Xeon).", "phono3py and FourPhonon, phonon Boltzmann transport with three-phonon scattering and randomly sampled four-phonon processes, after a fit of force constants to given forces (20 atoms, 315 three-phonon q-points): 5.2 min on 16 vCPUs (AMD EPYC).", "Together these used 81 vCPU-hours."]}}